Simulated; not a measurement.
{"formula": "KPaVO4", "space_group": "Imma", "property": "relaxed structure and formation energy", "method": {"name": "r²SCAN+U (U = 1 eV on V)", "program": "dft", "known_error": "On oxides and halides with a U in our tests, it missed measured formation enthalpies by 0.03 eV per atom and volumes by 1% on average."}, "notes": ["A learned potential took the relaxation's first steps, and DFT finished it. No distortion of lower symmetry was looked for, except any that an order of spins or orbitals brings, so the crystal may be unstable against one.", "The values with spin–orbit coupling rest on a further run, with no atom moved and the spins started along c. All the others leave it out. With Pa to Cm we haven't tested the coupling's effect on the formation energy against measurement, and it can differ much between functionals and between programs.", "The hull is built from a list of measured and predicted phases of these elements, in the same method. Most of those were relaxed by a learned potential and then loosely by DFT, which in a few left the potential's cell as it was.", "The energies of the metals with a U, and of O₂, F₂ and Cl₂, each have a shift that is fitted to measured formation enthalpies.", "A label such as O1 counts that element's sites, in the structure's order.", "The formation energy is relative to bcc K, tetragonal Pa, V's fitted energy and O₂'s fitted energy.", "Our list of phases has no other structure of this formula, so none was compared.", "Few compounds of Pa have been made, so a missing competing phase is likelier than usual.", "Protactinium has no stable isotope, so this crystal is radioactive.", "In our tests on oxides, the gap in r²SCAN with a U missed measured ones by 0.5 eV on average, and was about as often too wide as too narrow.", "With spin–orbit coupling a gap in r²SCAN+U is usually too narrow, so it needn't be nearer the real one than the gap without.", "r²SCAN+U can choose the wrong magnetic order, or give one to a crystal that really has none."], "values": {"formation_energy_eV_per_atom": -2.919, "energy_above_hull_meV_per_atom": 157, "band_gap_eV": 1.38, "gap_is_direct": true, "least_direct_gap_eV": 1.38, "density_g_per_cm3": 5.78, "volume_Å3_per_atom": 15.81, "magnetic_order": "antiferromagnetic", "kind_of_order_is_decided_in_this_method": true, "net_moment_μB_per_formula_unit": 0.0, "formation_energy_with_spin_orbit_eV_per_atom": -2.932, "band_gap_with_spin_orbit_eV": 1.28, "dimensions_of_bonding": 3, "is_polar": false, "nearest_neighbours_Å": {"Pa–O": 2.1, "V–O": 2.19, "K–O": 2.44}, "neighbours": {"K": "4 O (2 at 2.44 and 2 at 2.55 Å) [KO₄ tetrahedron, angles 103 to 123°]", "Pa": "6 O (2 at 2.10 and 4 at 2.25 Å) [PaO₆ octahedron, angles 72 to 108°]", "V": "6 O (2 at 2.19 and 4 at 2.23 Å) [VO₆ octahedron, angles 77 to 103°]", "O1": "1 Pa at 2.10 Å, 2 V at 2.23 Å and 1 K at 2.55 Å", "O2": "1 V at 2.19 Å, 2 Pa at 2.25 Å and 1 K at 2.44 Å"}, "shortest_distances_of_other_pairs_Å": {"Pa–V": 3.34, "V–V": 3.47, "Pa–Pa": 3.63, "K–V": 3.74, "K–Pa": 3.74}, "lowest_mixture_of_other_formulas": [{"formula": "KPaO3", "space_group": "Pm-3m", "share_of_atoms": 0.714, "formation_energy_eV_per_atom": -3.456, "structure_is_from": "the Materials Project"}, {"formula": "VO", "space_group": "Pmmn", "share_of_atoms": 0.286, "formation_energy_eV_per_atom": -2.125, "structure_is_from": "the Materials Project"}], "energy_above_that_mixture_meV_per_atom": 157}, "structure": {"cell": {"a": 6.942, "b": 7.257, "c": 8.787}, "sites": [["K", "4e", 0, 0.25, 0.6273], ["Pa", "4a", 0, 0, 0], ["V", "4c", 0.25, 0.25, 0.25], ["O", "8h", 0, 0.0587, 0.234], ["O", "8i", 0.1911, 0.25, 0.005]], "relaxed_in": "r²SCAN+U (U = 1 eV on V)", "before_relaxation": {"source": "a calculated one from the Alexandria database", "space_group": "Imma", "cell": {"a": 7.058, "b": 7.258, "c": 8.99}, "sites": [["K", "4e", 0, 0.25, 0.6249], ["Pa", "4a", 0, 0, 0], ["V", "4c", 0.25, 0.25, 0.25], ["O", "8h", 0, 0.0558, 0.2304], ["O", "8i", 0.19, 0.25, 0.0049]]}}, "notes_on_the_results": {"notes": ["Through its 6 O, Pa shares edges with 2 Pa and 4 V. Through its 6 O, V shares edges with 4 Pa and 2 V. That count leaves out K.", "Occupations of the d shells' natural orbitals, out of 1 for each spin, with U = 1 eV on V: V, majority 0.97, 0.96, 0.93, 0.16, 0.14 and minority 0.13, 0.12, 0.04, 0.03 × 2.", "The band gap is direct, at the zone-boundary point k = (0, 0, 1). The valence bands are as high at the zone-boundary point k = (0.5, 0, 0.5), to within 0.01 eV. The conduction bands are as low at the zone-boundary point k = (0.5, 0, 0.5), to within 0.01 eV. Here k is in the reciprocal axes of the conventional cell."]}, "run_times": {"relaxation_and_ground_state": ["The learned potential PET-OMat, first guess at the structure, which DFT may not use (14 atoms): 10 s on 4 vCPUs (AMD EPYC).", "r²SCAN+U single point, 10 runs: from 7 s (14 atoms, 3×3×3 k-mesh, light settings) to 60 s (28 atoms, 16 k-points, spin-polarised, light settings) on 4 vCPUs, summing to 3.8 min.", "r²SCAN+U single point, 3 runs (spin-polarised): from 29 s (56 atoms, 8 k-points, light settings) to 43 s (14 atoms, 192 k-points) on 16 vCPUs, summing to 1.8 min.", "r²SCAN+U relaxation, 2 runs (14 atoms, spin-polarised): 84 s (48 k-points, 6 steps) and 3.3 min (192 k-points, 9 steps) on 16 vCPUs (Intel Xeon).", "r²SCAN+U single point with band energies, 2 runs (14 atoms, 192 k-points, spin-polarised): 21 s (bands at 17 k-points) and 78 s (bands at 70 k-points) on 16 vCPUs (Intel Xeon).", "r²SCAN+U single point with band energies (14 atoms, 3×3×3 k-mesh, bands at 17 k-points, spin-polarised): 27 s on 4 vCPUs (Intel Xeon).", "r²SCAN+U+SOC single point with band energies, 2 runs (14 atoms, 3×3×3 k-mesh): 65 s (bands at 17 k-points) and 3.6 min (with a search for the band edges over many further k-points) on 16 vCPUs (Intel Xeon).", "Together these used 3.7 vCPU-hours."]}}